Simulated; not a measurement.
{"material": "amorphous La₀.₉Sr₀.₁O₁.₄₅ on Si", "family": "amorphous insulators on silicon, germanium and other cubic channels", "design": {"channel": "Si", "host": "La", "guest": "Sr", "share": 0.1, "nitrogen": 0}, "what": "one periodic stack of amorphous La₀.₉Sr₀.₁O₁.₄₅ and Si(001), with two interfaces", "formula": "La36Sr4O74Si88", "method": "A stack is periodic, with two abrupt interfaces on Si(001), and has no native oxide, interlayer, hydrogen or fixed charge. The insulator has just enough extra anions to take the electrons of the faces' cut bonds. The insulator was melted and quenched between the faces by the learned potential PET-MAD, with every mass set to 25 u, under restraints that keep the channel whole, its back bonds free of anions, the anions apart and the film unpolarised. Then r²SCAN relaxed it for up to about eight steps at one k-point, with the channel's inner planes held, and lined up the two sides by the potentials at their atoms. The insulator's edges are medians over 6 cells of the glass alone, which PET-MAD quenched and r²SCAN relaxed. They are from PBE0 with 1/ε∞ of exact exchange, in one snapshot of PET-MAD's zero-point and 300 K vibrations. The channel's edges are HSE06's at r²SCAN's lattice, with the valence edge raised as spin–orbit coupling raises r²SCAN's. The code is our DFT code, but for the channel's lattice and spin–orbit shift and the glass's ε∞, which are VASP's.", "check_against_measurements": {"summary": "This method failed its check, against internal photoemission from one group on 12 channels and photoemission from seven groups on silicon. Between channels, a change in the insulator's conduction edge over the channel's valence edge was 0.68 eV off (root mean square), where 0.5 was allowed and predicting no change gives 0.70. A change of insulator was 0.69 eV off for electrons, against 0.64, and 0.87 for holes, against 0.92. Without silica, both were about twice as far off as predicting no change. Against internal photoemission, the conduction edges of insulators other than silica lay 0.5 eV too low on silicon, on average, and 0.5 eV too high on germanium. Barriers for holes were 0.7 eV too high on average, and Al₂O₃'s and HfO₂'s on silicon 0.9 to 2.3 eV too high. Nine of the alloy channels weren't compared, SiGe among them. The channel's gap, which the barrier for electrons subtracts, is unchecked, as are the density, the permittivity and the bonds.", "properties": {}}, "caveats": ["The potential feels no long-range field, and it sets where the ions near the interface end up, and so the interface's dipole. Melting eight pairs again in r²SCAN moved their mean barriers by up to 0.7 eV, and the standard errors leave that out.", "A stack has a gap if r²SCAN gives it over 0.3 eV at its one k-point. The others are averaged in, and the mean is unsound if they are the majority.", "By our own rule, a cell is partly crystallised if its cations' strongest Bragg peak is over half a perfect crystal's. Glassy ones have 0.15 to 0.4 of it, and some lie between.", "The hybrid's gaps of these glasses can miss those of real films by about 2 eV either way. Silica's is 9.9 eV against a measured 8.9 (Afanas'ev and Stesmans, 2000)."], "against_photoemission": "This very pair wasn't compared. In the check's AlLaO₃ on Si, the insulator's conduction edge over the channel's valence edge is within 0.1 eV of one group's measured value, and the barrier for holes is 0.36 eV above what follows from that group's gap of the insulator. In the check's LaLuO₃ on Si, the insulator's conduction edge over the channel's valence edge is 0.12 eV below one group's measured value, and the barrier for holes is 0.21 eV above what follows from that group's gap of the insulator. In the check's LaScO₃ on Si, the insulator's conduction edge over the channel's valence edge is 0.18 eV below one group's measured value, and the barrier for holes is within 0.1 eV of what follows from that group's gap of the insulator. This design may miss by another amount.", "this_stack": {"electron_barrier_ev": 1.128, "hole_barrier_ev": 2.461, "r2scan_gap_at_one_k_point_ev": 1.215}, "mean_of_all_stacks": {"electron_barrier_ev": 1.346, "hole_barrier_ev": 2.245, "percent_with_a_gap": 90.0}, "partly_crystallised": false, "strongest_bragg_peak_of_the_cations": 0.263, "mean_atom_of_the_channel_faces": {"bonds_to_insulator_anions": 2.0, "bonds_to_insulator_cations": 0.0, "bonds_along_the_face": 0.0, "share_with_under_four_bonds": 0.0}, "largest_force_left_ev_angstrom": 0.332, "quench_ps": 13.8, "structure_from_learned_potential": {"lattice_angstrom": [[10.88, 0.0, 0.0], [0.0, 10.88, 0.0], [0.0, 0.0, 32.236]], "sites_fractional": [["Si", 0.9848, 0.9747, 0.421], ["Si", 0.2636, 0.2698, 0.423], ["Si", 0.9797, 0.4772, 0.4281], ["Si", 0.2734, 0.7603, 0.4251], ["Si", 0.4868, 0.972, 0.4292], ["Si", 0.7626, 0.2796, 0.4232], ["Si", 0.4812, 0.47, 0.4189], ["Si", 0.7654, 0.7662, 0.4229], ["Si", 0.1226, 0.3779, 0.3816], ["Si", 0.3764, 0.1187, 0.3857], ["Si", 0.1313, 0.8689, 0.3816], ["Si", 0.3758, 0.6222, 0.3803], ["Si", 0.6246, 0.3712, 0.3771], ["Si", 0.873, 0.1263, 0.3827], ["Si", 0.624, 0.8748, 0.381], ["Si", 0.8761, 0.6204, 0.3836], ["Si", 0.9999, 0.2491, 0.339], ["Si", 0.2511, 0.0009, 0.3395], ["Si", 0.0005, 0.7461, 0.3393], ["Si", 0.2468, 0.501, 0.338], ["Si", 0.4969, 0.2417, 0.3385], ["Si", 0.7486, 0.002, 0.3386], ["Si", 0.5009, 0.7485, 0.338], ["Si", 0.7505, 0.5024, 0.3379], ["Si", 0.125, 0.125, 0.2953], ["Si", 0.375, 0.375, 0.2953], ["Si", 0.125, 0.625, 0.2953], ["Si", 0.375, 0.875, 0.2953], ["Si", 0.625, 0.125, 0.2953], ["Si", 0.875, 0.375, 0.2953], ["Si", 0.625, 0.625, 0.2953], ["Si", 0.875, 0.875, 0.2953], ["Si", 0.0, 0.0, 0.2531], ["Si", 0.25, 0.25, 0.2531], ["Si", 0.0, 0.5, 0.2531], ["Si", 0.25, 0.75, 0.2531], ["Si", 0.5, 0.0, 0.2531], ["Si", 0.75, 0.25, 0.2531], ["Si", 0.5, 0.5, 0.2531], ["Si", 0.75, 0.75, 0.2531], ["Si", 0.125, 0.375, 0.2109], ["Si", 0.375, 0.125, 0.2109], ["Si", 0.125, 0.875, 0.2109], ["Si", 0.375, 0.625, 0.2109], ["Si", 0.625, 0.375, 0.2109], ["Si", 0.875, 0.125, 0.2109], ["Si", 0.625, 0.875, 0.2109], ["Si", 0.875, 0.625, 0.2109], ["Si", 0.0, 0.25, 0.1687], ["Si", 0.25, 0.0, 0.1687], ["Si", 0.0, 0.75, 0.1687], ["Si", 0.25, 0.5, 0.1687], ["Si", 0.5, 0.25, 0.1687], ["Si", 0.75, 0.0, 0.1687], ["Si", 0.5, 0.75, 0.1687], ["Si", 0.75, 0.5, 0.1687], ["Si", 0.125, 0.125, 0.1266], ["Si", 0.375, 0.375, 0.1266], ["Si", 0.125, 0.625, 0.1266], ["Si", 0.375, 0.875, 0.1266], ["Si", 0.625, 0.125, 0.1266], ["Si", 0.875, 0.375, 0.1266], ["Si", 0.625, 0.625, 0.1266], ["Si", 0.875, 0.875, 0.1266], ["Si", 0.0018, 0.9978, 0.0829], ["Si", 0.2524, 0.2471, 0.0831], ["Si", 0.9996, 0.4997, 0.0849], ["Si", 0.2506, 0.7497, 0.0849], ["Si", 0.5014, 0.9988, 0.0842], ["Si", 0.7481, 0.2506, 0.0842], ["Si", 0.5011, 0.4983, 0.0831], ["Si", 0.7502, 0.7495, 0.0829], ["Si", 0.1249, 0.3751, 0.043], ["Si", 0.3792, 0.1207, 0.0402], ["Si", 0.1292, 0.8707, 0.0405], ["Si", 0.3735, 0.6246, 0.0425], ["Si", 0.6215, 0.3703, 0.0395], ["Si", 0.8723, 0.1239, 0.0425], ["Si", 0.6249, 0.8759, 0.0405], ["Si", 0.8747, 0.6206, 0.0409], ["Si", 0.9782, 0.2697, 0.0029], ["Si", 0.2759, 0.975, 0.9983], ["Si", 0.0265, 0.7197, 0.0003], ["Si", 0.2331, 0.5153, 0.0007], ["Si", 0.5202, 0.223, 0.9957], ["Si", 0.7327, 0.0209, 0.9985], ["Si", 0.4792, 0.7656, 0.0002], ["Si", 0.7668, 0.476, 0.9986], ["O", 0.6722, 0.393, 0.6867], ["O", 0.3679, 0.9431, 0.6174], ["O", 0.6957, 0.2329, 0.4652], ["O", 0.5504, 0.9991, 0.4738], ["O", 0.0946, 0.4287, 0.6722], ["La", 0.485, 0.3244, 0.7183], ["O", 0.352, 0.3052, 0.7793], ["La", 0.3312, 0.7087, 0.6956], ["O", 0.1833, 0.6675, 0.7402], ["O", 0.6201, 0.2926, 0.7778], ["O", 0.1248, 0.0291, 0.7892], ["O", 0.3973, 0.5557, 0.5328], ["O", 0.218, 0.6918, 0.6303], ["Sr", 0.4319, 0.5676, 0.8135], ["O", 0.5363, 0.4061, 0.8601], ["O", 0.8724, 0.5349, 0.863], ["La", 0.8048, 0.7724, 0.8217], ["La", 0.0406, 0.5741, 0.62], ["La", 0.2452, 0.296, 0.6168], ["O", 0.4161, 0.4283, 0.6232], ["O", 0.2925, 0.4549, 0.9596], ["O", 0.3019, 0.2702, 0.5463], ["O", 0.1287, 0.6158, 0.9861], ["La", 0.0979, 0.2067, 0.8282], ["O", 0.8615, 0.5063, 0.7416], ["La", 0.509, 0.7036, 0.491], ["O", 0.695, 0.4534, 0.546], ["Sr", 0.7697, 0.0364, 0.8824], ["La", 0.0596, 0.9317, 0.9123], ["O", 0.7469, 0.958, 0.5471], ["La", 0.1957, 0.4394, 0.7487], ["O", 0.3241, 0.9094, 0.7294], ["O", 0.7892, 0.8074, 0.7427], ["O", 0.8639, 0.6763, 0.6612], ["O", 0.5473, 0.5136, 0.461], ["O", 0.8698, 0.3762, 0.4404], ["Sr", 0.0341, 0.7608, 0.5001], ["La", 0.7788, 0.0423, 0.4864], ["O", 0.0162, 0.0107, 0.4686], ["O", 0.9732, 0.7704, 0.9571], ["O", 0.409, 0.805, 0.817], ["La", 0.4218, 0.6333, 0.5974], ["O", 0.8875, 0.1293, 0.7052], ["La", 0.7678, 0.1383, 0.7706], ["La", 0.6793, 0.6152, 0.6987], ["O", 0.1882, 0.8127, 0.8716], ["O", 0.6208, 0.6139, 0.6273], ["O", 0.8732, 0.372, 0.9863], ["O", 0.9905, 0.1096, 0.8816], ["La", 0.5332, 0.995, 0.5701], ["O", 0.3776, 0.8689, 0.9826], ["O", 0.6311, 0.1255, 0.9834], ["La", 0.8986, 0.3402, 0.9023], ["La", 0.2323, 0.2519, 0.9319], ["La", 0.1321, 0.0804, 0.7211], ["O", 0.711, 0.9817, 0.8125], ["O", 0.6436, 0.6376, 0.7926], ["La", 0.091, 0.5986, 0.8627], ["O", 0.105, 0.1258, 0.6011], ["O", 0.549, 0.7733, 0.5568], ["O", 0.9083, 0.917, 0.6161], ["La", 0.9755, 0.6981, 0.7285], ["O", 0.9105, 0.1824, 0.5296], ["O", 0.8277, 0.2612, 0.8375], ["O", 0.6333, 0.8249, 0.8848], ["O", 0.1948, 0.2429, 0.4664], ["O", 0.6096, 0.0493, 0.7316], ["O", 0.3746, 0.371, 0.4381], ["O", 0.2309, 0.6972, 0.4678], ["O", 0.3305, 0.1885, 0.6838], ["La", 0.4969, 0.4885, 0.9273], ["O", 0.7127, 0.7371, 0.4685], ["La", 0.5612, 0.8621, 0.7687], ["O", 0.3919, 0.6177, 0.8866], ["O", 0.533, 0.7057, 0.9579], ["La", 0.1264, 0.1148, 0.5248], ["La", 0.6358, 0.3866, 0.6123], ["O", 0.0295, 0.2243, 0.9587], ["La", 0.7628, 0.7571, 0.5894], ["O", 0.0889, 0.3762, 0.8867], ["La", 0.8873, 0.4199, 0.5334], ["La", 0.135, 0.9147, 0.6146], ["La", 0.7575, 0.7507, 0.9345], ["La", 0.465, 0.237, 0.8306], ["O", 0.6489, 0.9769, 0.6327], ["O", 0.0409, 0.9007, 0.6973], ["O", 0.788, 0.9646, 0.9562], ["La", 0.8187, 0.9354, 0.6824], ["O", 0.8763, 0.8692, 0.4342], ["O", 0.2044, 0.5237, 0.8135], ["O", 0.3842, 0.86, 0.4401], ["O", 0.9218, 0.6416, 0.5605], ["O", 0.4077, 0.5207, 0.7266], ["Sr", 0.5381, 0.3306, 0.5111], ["La", 0.84, 0.1161, 0.5932], ["La", 0.7548, 0.454, 0.8057], ["O", 0.0045, 0.7253, 0.8037], ["O", 0.6214, 0.1922, 0.5721], ["La", 0.231, 0.4428, 0.5098], ["O", 0.1081, 0.4387, 0.5683], ["O", 0.8544, 0.3373, 0.6161], ["La", 0.4177, 0.814, 0.8911], ["O", 0.4633, 0.2702, 0.952], ["O", 0.2258, 0.0326, 0.9552], ["O", 0.2872, 0.1885, 0.867], ["O", 0.0613, 0.2703, 0.7562], ["O", 0.129, 0.9104, 0.5452], ["La", 0.4619, 0.0043, 0.678], ["O", 0.536, 0.7804, 0.7023], ["La", 0.9, 0.3445, 0.6907], ["O", 0.7194, 0.5203, 0.953], ["O", 0.886, 0.8453, 0.8823], ["O", 0.0245, 0.5189, 0.4745], ["La", 0.2034, 0.8331, 0.7952]]}, "structure_after_r2scan": {"lattice_angstrom": [[10.88, 0.0, 0.0], [0.0, 10.88, 0.0], [0.0, 0.0, 32.236]], "sites_fractional": [["Si", 0.9857, 0.9755, 0.4193], ["Si", 0.2651, 0.2748, 0.4207], ["Si", 0.9816, 0.479, 0.4265], ["Si", 0.2766, 0.7589, 0.4248], ["Si", 0.4904, 0.971, 0.4286], ["Si", 0.7646, 0.2803, 0.4217], ["Si", 0.4845, 0.4738, 0.4176], ["Si", 0.7675, 0.7672, 0.4219], ["Si", 0.1237, 0.3804, 0.3799], ["Si", 0.378, 0.1189, 0.3861], ["Si", 0.1333, 0.8686, 0.3814], ["Si", 0.3774, 0.6241, 0.3792], ["Si", 0.626, 0.3723, 0.3761], ["Si", 0.875, 0.1273, 0.3817], ["Si", 0.6251, 0.875, 0.3803], ["Si", 0.8774, 0.622, 0.3827], ["Si", 0.0007, 0.2505, 0.3381], ["Si", 0.2527, 0.0013, 0.3394], ["Si", 0.0016, 0.7471, 0.3388], ["Si", 0.2485, 0.5025, 0.3371], ["Si", 0.4974, 0.2421, 0.3382], ["Si", 0.7498, 0.0025, 0.3382], ["Si", 0.5018, 0.75, 0.3373], ["Si", 0.7519, 0.5032, 0.3373], ["Si", 0.125, 0.125, 0.2953], ["Si", 0.375, 0.375, 0.2953], ["Si", 0.125, 0.625, 0.2953], ["Si", 0.375, 0.875, 0.2953], ["Si", 0.625, 0.125, 0.2953], ["Si", 0.875, 0.375, 0.2953], ["Si", 0.625, 0.625, 0.2953], ["Si", 0.875, 0.875, 0.2953], ["Si", 0.0, 0.0, 0.2531], ["Si", 0.25, 0.25, 0.2531], ["Si", 0.0, 0.5, 0.2531], ["Si", 0.25, 0.75, 0.2531], ["Si", 0.5, 0.0, 0.2531], ["Si", 0.75, 0.25, 0.2531], ["Si", 0.5, 0.5, 0.2531], ["Si", 0.75, 0.75, 0.2531], ["Si", 0.125, 0.375, 0.2109], ["Si", 0.375, 0.125, 0.2109], ["Si", 0.125, 0.875, 0.2109], ["Si", 0.375, 0.625, 0.2109], ["Si", 0.625, 0.375, 0.2109], ["Si", 0.875, 0.125, 0.2109], ["Si", 0.625, 0.875, 0.2109], ["Si", 0.875, 0.625, 0.2109], ["Si", 0.0, 0.25, 0.1687], ["Si", 0.25, 0.0, 0.1687], ["Si", 0.0, 0.75, 0.1687], ["Si", 0.25, 0.5, 0.1687], ["Si", 0.5, 0.25, 0.1687], ["Si", 0.75, 0.0, 0.1687], ["Si", 0.5, 0.75, 0.1687], ["Si", 0.75, 0.5, 0.1687], ["Si", 0.125, 0.125, 0.1266], ["Si", 0.375, 0.375, 0.1266], ["Si", 0.125, 0.625, 0.1266], ["Si", 0.375, 0.875, 0.1266], ["Si", 0.625, 0.125, 0.1266], ["Si", 0.875, 0.375, 0.1266], ["Si", 0.625, 0.625, 0.1266], ["Si", 0.875, 0.875, 0.1266], ["Si", 0.0005, 0.9988, 0.0829], ["Si", 0.251, 0.2485, 0.0833], ["Si", 0.9991, 0.4998, 0.0846], ["Si", 0.2491, 0.7518, 0.0848], ["Si", 0.5008, 0.9997, 0.084], ["Si", 0.7473, 0.2506, 0.0841], ["Si", 0.4991, 0.5005, 0.0836], ["Si", 0.7488, 0.7516, 0.083], ["Si", 0.1239, 0.3743, 0.0422], ["Si", 0.3787, 0.1244, 0.0405], ["Si", 0.1283, 0.8745, 0.0401], ["Si", 0.3725, 0.6266, 0.0426], ["Si", 0.6193, 0.3734, 0.0405], ["Si", 0.8687, 0.1215, 0.0418], ["Si", 0.6229, 0.876, 0.0397], ["Si", 0.874, 0.6242, 0.0414], ["Si", 0.9734, 0.2684, 0.003], ["Si", 0.2769, 0.9797, 0.9983], ["Si", 0.025, 0.723, 0.0004], ["Si", 0.232, 0.5185, 0.0009], ["Si", 0.5178, 0.2301, 0.9958], ["Si", 0.7259, 0.0226, 0.9969], ["Si", 0.4762, 0.7667, 0.9992], ["Si", 0.7641, 0.4798, 0.0001], ["O", 0.6838, 0.3993, 0.6859], ["O", 0.3691, 0.0111, 0.6129], ["O", 0.6969, 0.2345, 0.4636], ["O", 0.5558, 0.9964, 0.473], ["O", 0.0712, 0.5061, 0.6868], ["La", 0.4948, 0.3348, 0.7157], ["O", 0.3728, 0.3367, 0.7787], ["La", 0.3245, 0.7237, 0.6989], ["O", 0.2079, 0.6731, 0.7534], ["O", 0.635, 0.2994, 0.7765], ["O", 0.145, 0.0624, 0.7883], ["O", 0.4072, 0.5566, 0.532], ["O", 0.2338, 0.707, 0.6289], ["Sr", 0.4292, 0.5738, 0.807], ["O", 0.5549, 0.419, 0.8572], ["O", 0.8709, 0.5623, 0.8677], ["La", 0.8084, 0.7766, 0.8231], ["La", 0.0516, 0.5804, 0.6186], ["La", 0.2893, 0.2624, 0.6099], ["O", 0.4369, 0.415, 0.6197], ["O", 0.2932, 0.4617, 0.9595], ["O", 0.3238, 0.2639, 0.5399], ["O", 0.1272, 0.619, 0.9865], ["La", 0.0978, 0.2435, 0.8272], ["O", 0.8497, 0.5163, 0.7453], ["La", 0.5172, 0.7077, 0.4922], ["O", 0.7074, 0.4641, 0.545], ["Sr", 0.8008, 0.0677, 0.8806], ["La", 0.0665, 0.9366, 0.9136], ["O", 0.7652, 0.9635, 0.5476], ["La", 0.2027, 0.4454, 0.7452], ["O", 0.3175, 0.9308, 0.7246], ["O", 0.7895, 0.8113, 0.7455], ["O", 0.8584, 0.7008, 0.6638], ["O", 0.5496, 0.517, 0.4597], ["O", 0.8725, 0.377, 0.4374], ["Sr", 0.0369, 0.7638, 0.5005], ["La", 0.7888, 0.0501, 0.4875], ["O", 0.0195, 0.0127, 0.4667], ["O", 0.971, 0.7726, 0.957], ["O", 0.4066, 0.8154, 0.8147], ["La", 0.4315, 0.6256, 0.5984], ["O", 0.8884, 0.1379, 0.7007], ["La", 0.7723, 0.1426, 0.7684], ["La", 0.6769, 0.6256, 0.7027], ["O", 0.1961, 0.8211, 0.8722], ["O", 0.6262, 0.6178, 0.6277], ["O", 0.8704, 0.3752, 0.9888], ["O", 0.0223, 0.1106, 0.8792], ["La", 0.548, 0.0055, 0.5694], ["O", 0.3756, 0.8716, 0.9823], ["O", 0.6269, 0.1311, 0.9839], ["La", 0.8871, 0.3782, 0.9061], ["La", 0.221, 0.2614, 0.9316], ["La", 0.1414, 0.0883, 0.7195], ["O", 0.7132, 0.9965, 0.8148], ["O", 0.6319, 0.6398, 0.7862], ["La", 0.0984, 0.5996, 0.8609], ["O", 0.1097, 0.1331, 0.5957], ["O", 0.5493, 0.7792, 0.5579], ["O", 0.9314, 0.932, 0.6184], ["La", 0.9849, 0.6912, 0.7311], ["O", 0.9223, 0.1916, 0.5284], ["O", 0.843, 0.2788, 0.8413], ["O", 0.6326, 0.7741, 0.8768], ["O", 0.1925, 0.2531, 0.4636], ["O", 0.6155, 0.0558, 0.7309], ["O", 0.3753, 0.3762, 0.4352], ["O", 0.2353, 0.6935, 0.4674], ["O", 0.3408, 0.2022, 0.684], ["La", 0.4937, 0.4921, 0.9238], ["O", 0.7189, 0.7337, 0.4675], ["La", 0.5697, 0.8691, 0.7704], ["O", 0.3716, 0.6078, 0.8807], ["O", 0.5271, 0.707, 0.9561], ["La", 0.1346, 0.1203, 0.5203], ["La", 0.6586, 0.3969, 0.6123], ["O", 0.0173, 0.2225, 0.958], ["La", 0.7654, 0.7658, 0.593], ["O", 0.081, 0.3987, 0.8941], ["La", 0.9015, 0.4281, 0.5347], ["La", 0.1515, 0.9232, 0.6099], ["La", 0.759, 0.75, 0.9308], ["La", 0.4706, 0.2477, 0.8294], ["O", 0.6529, 0.9593, 0.6314], ["O", 0.0447, 0.8948, 0.7083], ["O", 0.7727, 0.9683, 0.9531], ["La", 0.8324, 0.9333, 0.6841], ["O", 0.8758, 0.873, 0.4325], ["O", 0.15, 0.4662, 0.8127], ["O", 0.3879, 0.8586, 0.4393], ["O", 0.933, 0.6538, 0.5624], ["O", 0.4197, 0.5325, 0.7193], ["Sr", 0.5489, 0.3385, 0.5124], ["La", 0.8664, 0.1259, 0.5942], ["La", 0.7465, 0.4634, 0.8085], ["O", 0.01, 0.7346, 0.8059], ["O", 0.6419, 0.1997, 0.5738], ["La", 0.2403, 0.452, 0.5068], ["O", 0.1247, 0.4505, 0.5657], ["O", 0.8813, 0.3633, 0.6152], ["La", 0.4176, 0.8034, 0.8879], ["O", 0.4642, 0.2809, 0.9522], ["O", 0.2287, 0.041, 0.9555], ["O", 0.2919, 0.2295, 0.8663], ["O", 0.064, 0.2829, 0.7464], ["O", 0.1436, 0.915, 0.5418], ["La", 0.4722, 0.0087, 0.6776], ["O", 0.5299, 0.7939, 0.7033], ["La", 0.9042, 0.3598, 0.6942], ["O", 0.7205, 0.52, 0.9532], ["O", 0.884, 0.8641, 0.8817], ["O", 0.0275, 0.5214, 0.4726], ["La", 0.1982, 0.8599, 0.7968]]}, "definitions": "The barrier for holes is the channel's valence edge less the insulator's, and that for electrons is the insulator's conduction edge less the channel's. By our own rule, the glass's valence edge passes over one filled level for every 20 anions, which in oxides usually puts it 0.2 to 0.7 eV under the highest, and with nitrogen can put it further. Its conduction edge passes over up to as many empty levels that are spread over fewer than ten atoms.", "run_times": ["r²SCAN and HSE06 on the channel's crystal in our DFT code (8 atoms): 26 s on 16 vCPUs (Intel Xeon).", "melt, quench and vibrations of the glass with PET-MAD, 6 runs (93 atoms): 1,514 to 1,642 s each on 4 vCPUs (AMD EPYC).", "r²SCAN relaxation of the glass in our DFT code, 6 runs (93 atoms): 165 to 1,077 s each on 16 vCPUs (AMD EPYC, Intel Xeon).", "levels of the glass in our DFT code, once with HSE06 and twice with dielectric-dependent PBE0, 6 runs (93 atoms): 235 to 712 s each on 16 vCPUs (AMD EPYC, Intel Xeon).", "melt and quench of the insulator on the channel with PET-MAD, 10 runs (202 atoms): 482 to 1,127 s each on 16 vCPUs (AMD EPYC, Intel Xeon).", "r²SCAN relaxation of the stack in our DFT code, 10 runs (202 atoms): 127 to 354 s each on 16 vCPUs (AMD EPYC, Intel Xeon)."]}